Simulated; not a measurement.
{"formula": "Hg3ZrO2F6", "space_group": "P-3m1", "property": "spin–orbit splittings at the band edges", "method": {"name": "r²SCAN with spin–orbit coupling", "program": "dft", "known_error": "In our tests on 11 semiconductors with no atom heavier than tellurium, r²SCAN's split-off energies were typically 5% under the measured ones (in Carrier and Wei, arXiv:cond-mat/0403409), while its gaps are usually too narrow, and its spin splittings have had only one test against measurement (Sakano et al., arXiv:1205.3005)."}, "notes": ["The bands, and so the gap, were made self-consistent with spin–orbit coupling, with no atom moved.", "The crystal has an inversion, which with time reversal keeps every level twofold, so no band's spins are split.", "The remaining notes are on the crystal's structure and ground state.", "The gap of a halide in r²SCAN+rVV10 is typically 25 to 35% too narrow, by our tests."], "caution": "Some of these results are doubtful; see the notes after them.", "values": {"r²SCAN_gap_without_the_coupling_eV": 2.51, "r²SCAN_gap_with_the_coupling_eV": 2.45, "valence_top_at": "A", "conduction_bottom_at": "Γ", "valence_spin_splitting_meV": 0, "valence_spin_splitting_coefficient_α_eV_Å": 0, "conduction_spin_splitting_meV": 0, "conduction_spin_splitting_coefficient_α_eV_Å": 0}, "structure": {"cell": {"a": 6.84, "c": 5.285}, "sites": [["Hg", "3e", 0.5, 0, 0], ["Zr", "1b", 0, 0, 0.5], ["O", "2d", "1/3", "2/3", 0.1095], ["F", "6i", 0.139, 0.861, 0.7193]], "relaxed_in": "r²SCAN+rVV10", "starting_structure": "a guess, made by putting other elements into another crystal's structure, and relaxing or resizing it with learned potentials"}, "ground_state": {"method": "r²SCAN+rVV10", "program": "dft", "energy_above_hull_meV_per_atom": 1, "magnetic_order": "none"}, "notes_on_the_results": {"notes": ["Without the coupling, the valence edge at A has three levels within 342 meV. With it, the second pair of levels there lies 274 meV lower than the first, and the third 513 meV lower. The closest fit to one threefold level has a split-off energy of 293 meV. That doesn't count as a value, since levels so far apart may be unrelated, and fit by chance.", "Without the coupling, the conduction edge isn't a threefold level that lies clear of the other bands, so it gets no split-off energy.", "The remaining notes are on the crystal's structure and ground state.", "The crystal's relaxation began in space group C2/m with 12 atoms in the primitive cell, and ended within 0.03 Å of the higher symmetry of space group P-3m1."]}, "run_times": {"this_property": ["r²SCAN single point, 2 runs (12 atoms): 5 s (48 k-points) and 13 s (192 k-points) on 4 vCPUs (AMD EPYC).", "r²SCAN single point with band energies (12 atoms, 48 k-points, bands at 91 k-points): 8 s on 16 vCPUs (AMD EPYC).", "r²SCAN single point with band energies (12 atoms, 48 k-points, bands at 11 k-points): 7 s on 4 vCPUs (AMD EPYC).", "r²SCAN+SOC single point with band energies (12 atoms, 48 k-points, with a search for the band edges over many further k-points): 13 s on 16 vCPUs (AMD EPYC).", "Together these used 7.3 vCPU-minutes."]}}